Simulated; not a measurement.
{"formula": "SrSnO3", "space_group": "Cmcm", "property": "effective masses", "method": {"name": "r²SCAN without spin–orbit coupling or phonons, as the bare bands' conductivity masses, averaged over each edge's carriers at 300 K", "program": "The DFT code and BoltzTraP2 26.3.1", "known_error": "We have no test on bands as narrow as its holes', whose masses depend strongly on the functional, and whose real carriers often hop as small polarons, while in our tests the electrons' masses of 12 semiconductors were 8% off HSE06's."}, "notes": ["A carrier's mass is the harmonic mean over directions.", "The distance to the next band is the least at one k-point, among the states within 0.1 eV of the edge.", "Coordinates of k are in the reciprocal axes of the conventional cell.", "The remaining notes are on the crystal's structure and ground state.", "The gap in r²SCAN is typically 20 to 30% too narrow, by our tests."], "structure": {"cell": {"a": 3.187, "b": 10.78, "c": 7.706}, "sites": [["Sr", "4c", 0, 0.2562, 0.25], ["Sn", "4a", 0, 0, 0], ["O", "4c", 0, 0.9337, 0.25], ["O", "8f", 0, 0.3748, 0.5489]], "relaxed_in": "r²SCAN", "starting_structure": "a calculated one from the Alexandria database"}, "values": {"electron_mass_mₑ": 0.35, "electron_masses_by_direction_mₑ": {"along a": 0.28, "along b": 0.37, "along c": 0.41}, "electron_density_of_states_mass_mₑ": 0.34, "effective_density_of_conduction_states_at_300_K_per_cm3": 5e+18, "conduction_bottom_at": "Γ", "distance_to_the_next_conduction_band_eV": 2.3, "hole_mass_mₑ": 4.0, "hole_masses_by_direction_mₑ": {"along c": 2.9, "along b": 4.8, "along a": 5.2}, "hole_density_of_states_mass_mₑ": 14, "effective_density_of_valence_states_at_300_K_per_cm3": 1.2e+21, "valence_top_at": "near k = (0.19, 0, 0.44)", "distance_to_the_next_valence_band_eV": 0.0}, "ground_state": {"method": "r²SCAN", "program": "dft", "energy_above_hull_meV_per_atom": 68, "magnetic_order": "none"}, "notes_on_the_results": {"notes": ["The remaining notes are on the crystal's structure and ground state.", "The crystal lies 68 meV per atom above another structure of this formula, a measured one (COD 9014162) in space group Pnma."]}, "run_times": {"this_property": ["r²SCAN single point with band energies, 3 runs (10 atoms, 80 k-points): from 6 s (bands at 1 k-point) to 18 s (bands at 88 k-points) on 4 vCPUs (AMD EPYC), summing to 34 s.", "r²SCAN single point with band energies, 4 runs (10 atoms, 80 k-points): from 7 s (bands at 280 k-points) to 8 s (bands at 320 k-points) on 16 vCPUs (AMD EPYC), summing to 29 s.", "BoltzTraP2, band interpolation and Boltzmann transport (10 atoms, 6 bands, 675 irreducible k-points): 29 s on 4 vCPUs (AMD EPYC).", "Together these used 12 vCPU-minutes."]}}